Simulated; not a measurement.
{"formula": "Gd4Au2O9", "space_group": "Pbcn", "property": "band gap", "method": {"name": "HSE06, without phonons or spin–orbit coupling, but for the values that name the coupling", "program": "dft", "known_error": "In our one test on a compound with trivalent Cu, Ag or Au, the mixed-valent AgO, HSE06's gap was a few tenths of an eV narrower than the measured one, though it often overstates other metals' gaps between d levels."}, "notes": ["That is with the moments along c, and is only an estimate, since a magnet's band edges may be other states in the two methods.", "Coordinates of k are in the reciprocal axes of the conventional cell.", "The remaining notes are on the crystal's structure and ground state.", "The measured crystal that matches it was made under high pressure, and may be only metastable at normal pressure.", "r²SCAN can choose the wrong magnetic order, or give one to a crystal that really has none."], "values": {"band_gap_eV": 3.76, "gap_type": "direct", "valence_top_at": "Γ", "conduction_bottom_at": "Γ", "least_direct_gap_eV": 3.76, "band_gap_with_spin_orbit_eV": 3.7}, "structure": {"cell": {"a": 11.771, "b": 5.966, "c": 11.775}, "sites": [["Gd", "8d", 0.011, 0.2411, 0.0904], ["Gd", "8d", 0.1589, 0.1974, 0.764], ["Au", "8d", 0.2283, 0.4192, 0.5107], ["O", "4c", 0, 0.0228, 0.25], ["O", "8d", 0.0758, 0.3873, 0.5886], ["O", "8d", 0.1143, 0.0631, 0.9458], ["O", "8d", 0.1629, 0.4385, 0.3507], ["O", "8d", 0.1972, 0.1268, 0.1594]], "relaxed_in": "r²SCAN", "starting_structure": "a measured one from the Crystallography Open Database"}, "ground_state": {"method": "r²SCAN", "program": "dft", "energy_above_hull_meV_per_atom": 1, "band_gap_eV": 2.48, "band_gap_with_spin_orbit_eV": 2.42, "magnetic_order": "antiferromagnetic"}, "notes_on_the_results": {"notes": ["The valence bands are as high at a point near k = (0, 0.17, 0), to within 0.01 eV.", "The gap with spin–orbit coupling is HSE06's, less the 0.06 eV that the coupling takes from the gap in r²SCAN on this structure.", "In hindsight, the test on AgO probably shows no error of HSE06's."]}, "run_times": {"this_property": ["HSE06 single point with band energies (60 atoms, 4 k-points, bands at 8 k-points, spin-polarised): 3.6 min on 32 vCPUs (Intel Xeon)."]}}